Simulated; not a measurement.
{"defect": "Ga in place of As (an antisite)", "place": "5.0 Å into the GaAs from interface 1, the (001) interface of GaAs under In₀.₅Ga₀.₅P", "stack": "In₀.₅Ga₀.₅P on GaAs(001)", "series": ["Ga on the As site of GaAs in a stack of In₀.₅Ga₀.₅P on GaAs(001), by its depth at interface 1, the (001) interface of GaAs under In₀.₅Ga₀.₅P"], "model": "The clean cell has 192 atoms and is 11.3 × 11.3 Å in the plane. It repeats 18 Å of GaAs and 16 Å of In₀.₅Ga₀.₅P, with no vacuum. The cell is a coherent (001) superlattice of 18 Å of GaAs and 16 Å of In₀.₅Ga₀.₅P, with GaAs's r²SCAN lattice constant in the plane (a = 5.668 Å). The In₀.₅Ga₀.₅P is compressed by 0.2%. An alloy is ordered, so that each site's four neighbours have their sublattice's mean composition, and its band edges differ somewhat from a random one's. Both interfaces have Ga–P bonds. It was built from the ideal lattices, and r²SCAN relaxed its atoms and its period.", "method": "Plane-wave PAW DFT in our DFT code, with waves that fade out about a cutoff of 510 eV and end at 561, the one k-point (¼, ¼, ¼) and 0.01 eV of Gaussian smearing. The meta-GGA r²SCAN and the screened hybrid HSE06 each relaxed all the atoms, at a fixed lattice. The learned potential PET-MAD, which knows no charge, relaxed 46 starts near this site and proposed 10 forms. Rough neutral single points, and then the relaxed states' orbitals, suggested which charges could be stable with the Fermi level between about -0.2 and 1.5 eV on HSE06's scale below. No charge past ±4 was tried, nor past ±2 in a cell that differs from the clean one only by an O atom or an added H. r²SCAN relaxed the likeliest forms, and some that were built by rule, with the charge +4, +3, +2, +1, 0, −1 or −2. In each charge that it held, it also relaxed any new form among the lowest two that another learned potential found from those forms and 32 or more distortions. That search had two rounds, whose starts and forms are counted together, repeats included. The second had more and other distortions, and handed up to twice as many forms to r²SCAN. HSE06 relaxed the lowest of them and further starts, with the charge +2, +1, 0, −1 or −2. Each charge's lowest state was then solved again, in every functional, with a free spin and a search for lower electronic states. A charge counts only if it stays at the defect. Its periodic images are removed by this study's own solution of Komsa and Pasquarello's model, with a Gaussian charge and a fitted dipole between layers of calculated permittivity, lined up at the far atoms. As a check, HSE06 relaxed each state again in a cell of twice the area, without that search. A layer's band edges are calculated apart, in the same functional on a k-mesh, and lined up by the potential at its inner atoms. They are the bulk material's, and lack a thin layer's confinement, though a monolayer's are those of the lone sheet. A crystal's have r²SCAN's shift from spin–orbit coupling, which nothing else has, and a glass's lie in the tails of its bands. No energy has vibrations or temperature.", "known_errors": "Against 10 measured levels of dangling bonds at Si and SiC under SiO₂, HSE06 was 0.58 eV off on average (28% of the gap). That failed our check, as it did no better between like cases than predicting no change. On Si its +1/0 levels were on average 0.31 eV too low (28%), and its 0/−1 levels 0.13 eV too high (12%). On SiC those of a C adatom over a second-layer C, which may not be the measured centre, were 2.01 eV too high (62%). Against 46 measured levels of main-group defects in bulk crystals, placed in the middle of such stacks' channels, HSE06 gave a value for 43, and was 0.13 eV off on average (7% of the gap). That missed our marks, but beat predicting no change between like cases. Against 24 measured levels of transition metals placed likewise, HSE06 was 0.18 eV off on average (13% of the gap). That passed our check. Against 7 measured valence offsets of heterojunctions, HSE06 was 0.12 eV off on average (23% of their size). That missed our marks, but beat predicting no change between like cases. HSE06's isotropic hyperfine couplings were a median of 22% from 9 measured ones. That missed our marks, but beat predicting no change between like cases. A 4×4 k-mesh moved r²SCAN's formation energies of seven defects by up to 0.03 eV (about 1%) in a stack on Si that is 12 Å wide, and a Si vacancy's by 0.18 eV (about 5%) in one of 11 Å. The search for forms had one round unless the method says two, and it can miss a lower one, above all in a glass. After one round, a harder search put some charge over 0.1 eV lower in r²SCAN in 18 of 70 random defects, by 0.55 eV on average (19% of those formation energies) and up to 1.3. After two, a third round did so in 8 of 50 others, by 0.47 eV on average (23% of those formation energies) and up to 1.0. A state with fewer than two unpaired electrons had our DFT code's light search for lower electronic states, and its standard one lowered none of 180 such states. In 139 defects, VASP's r²SCAN levels on the same structures differed by 0.02 eV on average (0.8% of the first layer's HSE06 gap).", "notes": ["A cell of twice the area moves HSE06's energy of charge +2 by +0.27 eV, +1 by +0.23 eV and 0 by +0.22 eV, so the values aren't converged to better than that.", "At a level outside the gap of GaAs, one of the two charges would in time give its carrier to those bands. It stays at the defect here, since this thin cell's gap is wider or its own atoms hold it."], "conventions": "Edges, levels and orbitals count from each functional's own valence edge of GaAs, where that layer comes nearest to the defect. A formation energy has the Fermi level there, and exchanges atoms with α-Ga and grey As. A solid element has its r²SCAN structure, with rVV10 for As, a dense k-mesh, and no spin unless it's Cr, Mn, Fe, Co or Ni. A hybrid's energy for a metal is a doubtful zero, as the program often warned there of an unstable state, and its search lowered Co and Ni by 0.1 to 0.3 eV an atom. Atoms keep their numbers in the clean stack. The near atoms' places count from the defect's centre, with z across the layers. Each is at its periodic image nearest that, so a bond may cross the cell's edge. An IAO charge is an atom's charge in our DFT code's intrinsic atomic orbitals. A distortion includes any shift of whole layers against each other, which so small a cell can exaggerate.", "the_site_in_the_clean_stack_in_HSE06": {"atoms": [{"atom": "As73", "bonds_angstrom": ["Ga 2.451", "Ga 2.455", "Ga 2.456", "Ga 2.460"], "bond_angles_degrees": [109.0, 109.1, 109.4, 109.4, 109.9, 110.0], "iao_charge": -0.08}]}, "band_edges_eV": {"HSE06": {"GaAs": {"valence": 0.0, "conduction": 1.25}, "In₀.₅Ga₀.₅P": {"valence": -0.35, "conduction": 1.4}}, "HISS": {"GaAs": {"valence": 0.0, "conduction": 1.62}, "In₀.₅Ga₀.₅P": {"valence": -0.38, "conduction": 1.76}}, "TASK": {"GaAs": {"valence": 0.0, "conduction": 1.56}, "In₀.₅Ga₀.₅P": {"valence": -0.33, "conduction": 1.79}}, "r²SCAN": {"GaAs": {"valence": 0.0, "conduction": 0.85}, "In₀.₅Ga₀.₅P": {"valence": -0.31, "conduction": 1.05}}, "G₀W₀ from HSE06, in the bulk crystal, on HSE06's scale, with no like correction to the defect's levels": {"known_error": "G₀W₀'s edges aren't shown to be better than the hybrids'. It has no vertex terms or vibrations, its gap of Si is 1.41 eV, or 26% over the 1.12 measured at room temperature, and a start from r²SCAN made seven crystals' gaps 6 to 15% narrower.", "GaAs": {"valence": -0.58, "conduction": 0.91}, "In₀.₅Ga₀.₅P": {"valence": -0.95, "conduction": 1.04}}}, "lowest held charges as the Fermi level rises through the gap of GaAs": {"HSE06": ["0", "−1", "−2"], "HISS": ["+1", "0", "−1", "−2"], "TASK": ["0", "−1", "−2"], "r²SCAN": ["0", "−1", "−2"]}, "charge_transition_levels": [{"charges": "+2/+1", "eV": {"HSE06": -0.24, "HISS": -0.21, "TASK": -0.42}, "against GaAs": {"under the valence edge": ["HSE06", "HISS", "TASK"]}, "in_HSE06": {"both_charges_can_be_the_lowest": true, "from the edges of GaAs, eV": {"over_valence": -0.24, "under_conduction": 1.49}, "from the edges of In₀.₅Ga₀.₅P, eV": {"over_valence": 0.11, "under_conduction": 1.65}, "at the fixed atoms of charge +2": {"vertical_level_eV": 0.0, "relaxation_energy_eV": 0.25}, "eV in a cell of twice the area": -0.28}}, {"charges": "+1/0", "eV": {"HSE06": -0.01, "HISS": 0.08, "TASK": -0.14, "r²SCAN": -0.14}, "against GaAs": {"under the valence edge": ["HSE06", "TASK", "r²SCAN"], "in the gap": ["HISS"]}, "in_HSE06": {"both_charges_can_be_the_lowest": true, "mass_weighted_distortion_angstrom_root_u": 2.6, "from the edges of GaAs, eV": {"over_valence": -0.01, "under_conduction": 1.26}, "from the edges of In₀.₅Ga₀.₅P, eV": {"over_valence": 0.34, "under_conduction": 1.42}, "at the fixed atoms of charge +1": {"vertical_level_eV": 0.21, "relaxation_energy_eV": 0.22}, "eV in a cell of twice the area": -0.02}}, {"charges": "0/−1", "eV": {"HSE06": 0.43, "HISS": 0.58, "TASK": 0.29, "r²SCAN": 0.2}, "against GaAs": {"in the gap": ["HSE06", "HISS", "TASK", "r²SCAN"]}, "in_HSE06": {"both_charges_can_be_the_lowest": true, "mass_weighted_distortion_angstrom_root_u": 3.8, "note": "The two charges differ in their bonds, so the distortion and any relaxation energy include that rebonding, which may have a barrier.", "from the edges of GaAs, eV": {"over_valence": 0.43, "under_conduction": 0.82}, "from the edges of In₀.₅Ga₀.₅P, eV": {"over_valence": 0.79, "under_conduction": 0.97}, "at the fixed atoms of charge 0": {"vertical_level_eV": 0.87, "relaxation_energy_eV": 0.44}, "at the fixed atoms of charge −1": {"vertical_level_eV": 0.22, "relaxation_energy_eV": 0.21}, "eV in a cell of twice the area": 0.34}}, {"charges": "−1/−2", "eV": {"HSE06": 0.77, "HISS": 0.91, "TASK": 0.69, "r²SCAN": 0.56}, "against GaAs": {"in the gap": ["HSE06", "HISS", "TASK", "r²SCAN"]}, "in_HSE06": {"both_charges_can_be_the_lowest": true, "mass_weighted_distortion_angstrom_root_u": 2.5, "from the edges of GaAs, eV": {"over_valence": 0.77, "under_conduction": 0.48}, "from the edges of In₀.₅Ga₀.₅P, eV": {"over_valence": 1.12, "under_conduction": 0.64}, "at the fixed atoms of charge −1": {"vertical_level_eV": 1.01, "relaxation_energy_eV": 0.24}, "at the fixed atoms of charge −2": {"vertical_level_eV": 0.56, "relaxation_energy_eV": 0.21}, "eV in a cell of twice the area": 0.64}}], "U = E(q+1) + E(q−1) − 2E(q), in eV, by q": {"+1": {"HSE06": 0.23, "HISS": 0.28, "TASK": 0.28}, "0": {"HSE06": 0.44, "HISS": 0.5, "TASK": 0.43, "r²SCAN": 0.34}, "−1": {"HSE06": 0.34, "HISS": 0.33, "TASK": 0.4, "r²SCAN": 0.37}}, "charge_states": [{"charge": "+2", "formation_energy_eV": {"HSE06": 2.84, "HISS": 2.9}, "in_HSE06": {"net_spin_moment_mu_B": 0, "atoms": [{"atom": "Ga193", "bonds_angstrom": {"Ga69": 2.435, "Ga65": 2.448}, "bond_angles_degrees": [126.5], "iao_charge": 0.09}], "new_bonds_angstrom": {"Ga65–Ga193": 2.45, "Ga69–Ga193": 2.44}, "largest_move_of_a_host_atom_angstrom": {"within 5 Å": 0.35, "beyond": 0.06}, "localised_orbitals": [{"eV": 0.02, "spin": "both", "filling": 0.0, "share_on_the_near_atoms": 0.69, "largest_shares": {"Ga193": 0.22, "Ga85": 0.08, "Ga81": 0.08, "Ga65": 0.05}}, {"eV": 0.39, "spin": "both", "filling": 0.0, "share_on_the_near_atoms": 0.74, "largest_shares": {"Ga193": 0.24, "Ga81": 0.12, "Ga85": 0.11, "As79": 0.06}}], "included_correction_for_periodic_images_eV": 0.11, "near_atoms_angstrom": {"Ga193": [-0.12, 0.14, -0.13], "Ga65": [-1.68, -1.4, -1.23], "Ga69": [1.41, 1.68, -1.24], "Ga85": [1.48, -1.49, 1.79], "Ga81": [-1.76, 1.75, 1.74], "As58": [-0.15, -2.69, -2.69], "As78": [2.69, -2.69, 0.08], "As61": [2.7, 0.16, -2.7], "As63": [-2.96, 0.12, -2.69], "As57": [-0.11, 2.97, -2.7], "As93": [2.72, 0.2, 2.98], "As90": [-0.19, -2.74, 2.99], "As80": [-3.06, -2.78, 0.17], "As77": [2.78, 3.06, 0.16], "As89": [-0.1, 2.96, 2.98], "As79": [-2.98, 2.99, 0.08], "As95": [-2.98, 0.1, 2.99]}}, "change of HSE06's formation energy in a cell of twice the area, eV": 0.27}, {"charge": "+1", "formation_energy_eV": {"HSE06": 2.59, "HISS": 2.69, "r²SCAN": 2.52}, "in_HSE06": {"net_spin_moment_mu_B": 1, "atoms": [{"atom": "Ga193", "bonds_angstrom": {"Ga69": 2.419, "Ga65": 2.434, "Ga85": 2.574}, "bond_angles_degrees": [113.0, 114.4, 120.2], "iao_charge": -0.02}], "new_bonds_angstrom": {"Ga65–Ga193": 2.43, "Ga69–Ga193": 2.42, "Ga85–Ga193": 2.57}, "largest_move_of_a_host_atom_angstrom": {"within 5 Å": 0.36, "beyond": 0.04}, "hirshfeld_spins": {"Ga193": 0.23, "Ga85": 0.17, "Ga65": 0.06, "As93": 0.05}, "hyperfine_couplings_MHz": [{"atom": "Ga85", "isotope": "Ga-69", "isotropic": 207.4, "principal_values": [149.7, 150.2, 322.3]}, {"atom": "Ga193", "isotope": "Ga-69", "isotropic": -97.9, "principal_values": [-183.1, -177.8, 67.1]}, {"atom": "Ga65", "isotope": "Ga-69", "isotropic": 58.2, "principal_values": [38.4, 41.1, 95.2]}, {"atom": "As93", "isotope": "As-75", "isotropic": 26.1, "principal_values": [7.3, 10.4, 60.5]}], "localised_orbitals": [{"eV": 0.19, "spin": "down", "filling": 0.0, "share_on_the_near_atoms": 0.7, "largest_shares": {"Ga193": 0.2, "Ga85": 0.15, "Ga65": 0.06, "As93": 0.04}}, {"eV": 0.61, "spin": "up", "filling": 0.0, "share_on_the_near_atoms": 0.74, "largest_shares": {"Ga193": 0.23, "Ga81": 0.21, "As79": 0.05, "As78": 0.04}}, {"eV": 0.7, "spin": "down", "filling": 0.0, "share_on_the_near_atoms": 0.74, "largest_shares": {"Ga193": 0.23, "Ga81": 0.21, "As79": 0.06, "As78": 0.05}}], "included_correction_for_periodic_images_eV": 0.03, "near_atoms_angstrom": {"Ga193": [0.01, 0.01, -0.05], "Ga65": [-1.64, -1.33, -1.23], "Ga69": [1.33, 1.65, -1.24], "Ga85": [1.32, -1.34, 1.71], "Ga81": [-1.76, 1.75, 1.75], "As78": [2.68, -2.67, 0.12], "As58": [-0.16, -2.69, -2.69], "As61": [2.7, 0.17, -2.7], "As63": [-2.98, 0.12, -2.71], "As57": [-0.11, 2.99, -2.72], "As93": [2.74, 0.17, 3.0], "As90": [-0.16, -2.76, 3.01], "As80": [-3.03, -2.75, 0.15], "As77": [2.75, 3.03, 0.14], "As89": [-0.09, 2.96, 2.98], "As79": [-2.98, 2.98, 0.08], "As95": [-2.97, 0.1, 2.99]}}, "change of HSE06's formation energy in a cell of twice the area, eV": 0.23}, {"charge": "0", "formation_energy_eV": {"HSE06": 2.58, "HISS": 2.77, "r²SCAN": 2.38}, "in_HSE06": {"net_spin_moment_mu_B": 0, "atoms": [{"atom": "Ga193", "bonds_angstrom": {"Ga65": 2.394, "Ga69": 2.395, "Ga85": 2.422}, "bond_angles_degrees": [114.7, 116.7, 116.9], "iao_charge": -0.13}], "new_bonds_angstrom": {"Ga65–Ga193": 2.39, "Ga69–Ga193": 2.39, "Ga85–Ga193": 2.42}, "largest_move_of_a_host_atom_angstrom": {"within 5 Å": 0.32, "beyond": 0.06}, "localised_orbitals": [{"eV": 0.88, "spin": "both", "filling": 0.0, "share_on_the_near_atoms": 0.74, "largest_shares": {"Ga81": 0.22, "Ga193": 0.21, "As79": 0.06, "As78": 0.05}}], "included_correction_for_periodic_images_eV": -0.01, "near_atoms_angstrom": {"Ga193": [0.0, 0.0, 0.0], "Ga65": [-1.61, -1.24, -1.27], "Ga69": [1.24, 1.61, -1.26], "Ga85": [1.21, -1.21, 1.71], "Ga81": [-1.72, 1.72, 1.75], "As78": [2.65, -2.64, 0.17], "As58": [-0.17, -2.68, -2.7], "As61": [2.69, 0.17, -2.7], "As80": [-2.99, -2.72, 0.12], "As77": [2.72, 3.0, 0.12], "As57": [-0.12, 3.01, -2.75], "As63": [-3.01, 0.13, -2.75], "As93": [2.76, 0.14, 3.03], "As90": [-0.13, -2.77, 3.03], "As79": [-2.95, 2.96, 0.08], "As89": [-0.07, 2.95, 2.99], "As95": [-2.97, 0.09, 2.99]}}, "change of HSE06's formation energy in a cell of twice the area, eV": 0.22}, {"charge": "−1", "formation_energy_eV": {"HSE06": 3.01, "HISS": 3.35, "r²SCAN": 2.58}, "in_HSE06": {"net_spin_moment_mu_B": 1, "atoms": [{"atom": "Ga193", "bonds_angstrom": {"Ga65": 2.382, "Ga69": 2.384, "Ga85": 2.452, "Ga81": 2.503}, "bond_angles_degrees": [102.7, 108.8, 109.0, 111.4, 112.1, 112.3], "iao_charge": -0.28}], "new_bonds_angstrom": {"Ga65–Ga193": 2.38, "Ga69–Ga193": 2.38, "Ga81–Ga193": 2.5, "Ga85–Ga193": 2.45}, "largest_move_of_a_host_atom_angstrom": {"within 5 Å": 0.11, "beyond": 0.04}, "hirshfeld_spins": {"Ga193": 0.22, "Ga81": 0.17, "Ga85": 0.1, "As79": 0.09}, "hyperfine_couplings_MHz": [{"atom": "Ga81", "isotope": "Ga-69", "isotropic": 466.9, "principal_values": [407.8, 411.2, 581.6]}, {"atom": "Ga85", "isotope": "Ga-69", "isotropic": 290.2, "principal_values": [255.3, 258.9, 356.4]}, {"atom": "As78", "isotope": "As-75", "isotropic": 67.1, "principal_values": [34.3, 36.1, 130.9]}, {"atom": "Ga193", "isotope": "Ga-69", "isotropic": -45.7, "principal_values": [-123.7, -122.3, 109.0]}], "localised_orbitals": [{"eV": 0.14, "spin": "down", "filling": 1.0, "share_on_the_near_atoms": 0.65, "largest_shares": {"Ga193": 0.17, "Ga85": 0.09, "Ga65": 0.06, "Ga69": 0.05}}, {"eV": 0.24, "spin": "up", "filling": 1.0, "share_on_the_near_atoms": 0.62, "largest_shares": {"Ga193": 0.14, "Ga81": 0.1, "Ga85": 0.08, "As78": 0.07}}, {"eV": 0.97, "spin": "down", "filling": 0.0, "share_on_the_near_atoms": 0.74, "largest_shares": {"Ga193": 0.19, "Ga81": 0.16, "Ga85": 0.1, "As79": 0.07}}], "included_correction_for_periodic_images_eV": 0.02, "near_atoms_angstrom": {"Ga193": [-0.11, 0.11, 0.08], "Ga69": [1.25, 1.54, -1.26], "Ga65": [-1.54, -1.24, -1.26], "Ga85": [1.22, -1.22, 1.65], "Ga81": [-1.52, 1.52, 1.6], "As78": [2.66, -2.65, 0.16], "As61": [2.71, 0.16, -2.71], "As58": [-0.16, -2.71, -2.72], "As80": [-2.98, -2.7, 0.11], "As77": [2.7, 2.99, 0.12], "As57": [-0.12, 2.99, -2.72], "As63": [-2.99, 0.12, -2.73], "As93": [2.74, 0.16, 3.01], "As90": [-0.15, -2.75, 3.01], "As79": [-2.94, 2.95, 0.14], "As89": [-0.13, 2.96, 3.0], "As95": [-2.97, 0.15, 3.0]}}, "change of HSE06's formation energy in a cell of twice the area, eV": 0.13}, {"charge": "−2", "formation_energy_eV": {"HSE06": 3.78, "HISS": 4.26, "r²SCAN": 3.15}, "in_HSE06": {"net_spin_moment_mu_B": 0, "atoms": [{"atom": "Ga193", "bonds_angstrom": {"Ga81": 2.367, "Ga85": 2.373, "Ga65": 2.374, "Ga69": 2.376}, "bond_angles_degrees": [108.1, 108.7, 109.0, 109.8, 110.2, 110.9], "iao_charge": -0.39}], "new_bonds_angstrom": {"Ga65–Ga193": 2.37, "Ga69–Ga193": 2.38, "Ga81–Ga193": 2.37, "Ga85–Ga193": 2.37}, "largest_move_of_a_host_atom_angstrom": {"within 5 Å": 0.1, "beyond": 0.04}, "localised_orbitals": [{"eV": 0.27, "spin": "both", "filling": 1.0, "share_on_the_near_atoms": 0.67, "largest_shares": {"Ga193": 0.17, "Ga69": 0.13, "Ga65": 0.12, "As77": 0.05}}, {"eV": 0.4, "spin": "both", "filling": 1.0, "share_on_the_near_atoms": 0.68, "largest_shares": {"Ga193": 0.17, "Ga85": 0.07, "Ga65": 0.07, "Ga69": 0.06}}, {"eV": 0.61, "spin": "both", "filling": 1.0, "share_on_the_near_atoms": 0.69, "largest_shares": {"Ga193": 0.16, "Ga81": 0.12, "Ga85": 0.1, "As79": 0.07}}], "included_correction_for_periodic_images_eV": 0.11, "near_atoms_angstrom": {"Ga193": [-0.13, 0.12, 0.17], "Ga69": [1.23, 1.49, -1.22], "Ga65": [-1.49, -1.23, -1.23], "Ga85": [1.24, -1.24, 1.54], "Ga81": [-1.52, 1.52, 1.49], "As78": [2.71, -2.71, 0.16], "As61": [2.72, 0.16, -2.7], "As58": [-0.15, -2.72, -2.7], "As80": [-2.97, -2.69, 0.12], "As77": [2.69, 2.98, 0.12], "As57": [-0.12, 2.98, -2.7], "As63": [-2.98, 0.12, -2.7], "As93": [2.72, 0.13, 3.0], "As90": [-0.12, -2.73, 3.0], "As89": [-0.18, 2.96, 2.99], "As95": [-2.97, 0.19, 2.99], "As79": [-2.99, 2.99, 0.16]}}, "change of HSE06's formation energy in a cell of twice the area, eV": 0.0}], "to_add_to_HSE06's_formation_energies_eV": {"with Ga from GaAs that is in equilibrium with the element As": 0.93, "with As from GaAs that is in equilibrium with the element Ga": -0.93}, "charges_tried_and_not_held": {"r²SCAN": {"+4": "a hole lay in the stack's own filled states, wholly or in part", "+3": "a hole lay in the stack's own filled states, wholly or in part", "+2": "a hole lay in the stack's own filled states, wholly or in part"}}, "agreement_of_the_functionals": {"formation_energies_of_one_sign": "5 of 5"}, "run_times": ["r²SCAN relaxation in our DFT code (192 atoms): 93 s on 16 vCPUs (AMD EPYC).", "search of the defect's forms with the learned potential PET-MAD, 2 runs (192 atoms): 67 to 100 s each on 16 vCPUs (Intel Xeon).", "r²SCAN single point with a search for lower states in our DFT code (192 atoms): 129 s on 32 vCPUs (AMD EPYC).", "r²SCAN rough single points on the proposed forms in our DFT code, 2 runs (192 atoms): 54 to 270 s each on 16 vCPUs (AMD EPYC 9755, Intel Xeon 6975P-C).", "r²SCAN relaxation in our DFT code, 25 runs (192 atoms): 12 to 28 s each on one H100.", "relaxations with a learned potential, and not DFT, 8 runs (192 atoms): 5 to 9 s each on one shared H100.", "r²SCAN single point with a search for lower states in our DFT code, 4 runs (192 atoms): 14 to 22 s each on one H100.", "HSE06 relaxation in our DFT code (192 atoms): 200 s on 32 vCPUs (AMD EPYC).", "HSE06 single point with a search for lower states in our DFT code (192 atoms): 57 s on one H200.", "HSE06 relaxation in our DFT code, 11 runs (192 to 384 atoms): 17 to 145 s each on one H100.", "HSE06 single point with a search for lower states in our DFT code, 11 runs (192 atoms): 48 to 214 s each on one H100.", "HISS single point with a search for lower states in our DFT code, 5 runs (192 atoms): 63 to 78 s each on one H100.", "HISS single point with a search for lower states in our DFT code (192 atoms): 77 s on one H200.", "TASK single point with a search for lower states in our DFT code, 5 runs (192 atoms): 14 to 20 s each on one H100.", "TASK single point with a search for lower states in our DFT code (192 atoms): 100 s on 32 vCPUs (AMD EPYC)."]}